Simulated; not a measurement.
{"formula": "MgGeN2", "space_group": "Pna2_1", "property": "point defect", "of": {"defect": "Ge vacancy"}, "method": {"name": "r²SCAN supercell at one k-point, searched from several starting structures in PBEsol, corrected for its size, and set against HSE06's band edges", "program": "VASP 6.6.1, with our DFT code for the band edges and the permittivity, and pydefect 0.10.1 for the correction", "known_error": "This sort of defect wasn't checked systematically, but donors' levels deeper than 0.1 eV were 0.4 eV from measured ones on average, and anion vacancies' 0.6 eV; formation energies were 0.5 eV off for Schottky and Frenkel pairs, nearly all in halides, and a like calculation of neutral oxygen vacancies was 0.8 eV off."}, "notes": ["Charges from +4 to −4 were calculated, in a supercell of 64 atoms whose images lie 10.0 Å apart. There, at one mean-value k-point, away from Γ, VASP relaxed 70 defect structures with PBEsol, and then, with r²SCAN, the best at each charge that the defect held. A relaxation stops, often at its first step in the second functional, once it is predicted to gain under 4 meV more in the first or 8 meV in the second, and that gain is counted. One that runs out of steps may have up to 50 meV left. The size correction (after Kumagai and Oba) uses a static permittivity of 8.0 to 9.4 by axis.", "The remaining notes are on the crystal's structure and ground state.", "The gap in r²SCAN is typically 20 to 30% too narrow, by our tests."], "caution": "Some of these results are doubtful; see the notes after them.", "values": {"stable_charges": null, "transition_levels": null, "formation_energy_with_fermi_level_at_valence_band_top_eV": null, "formation_energy_with_fermi_level_in_mid_gap_eV": null}, "structure": {"cell": {"a": 5.497, "b": 6.606, "c": 5.171}, "sites": [["Mg", "4a", 0.0849, 0.1234, 0], ["Ge", "4a", 0.0736, 0.6258, 0.0078], ["N", "4a", 0.0598, 0.6066, 0.3673], ["N", "4a", 0.1006, 0.1439, 0.406]], "relaxed_in": "r²SCAN", "starting_structure": "a calculated one from the Materials Project"}, "ground_state": {"method": "r²SCAN", "program": "our DFT code", "energy_above_hull_meV_per_atom": 0, "magnetic_order": "none"}, "notes_on_the_results": {"notes": ["The band edges are HSE06's, by our DFT code, 4.1 eV apart. Aligned by the mean electrostatic potential, HSE06's valence-band top lies 0.58 eV below r²SCAN's, and its conduction-band bottom 0.18 eV above r²SCAN's, whose gap is 3.38 eV with the supercell's settings. Unless it is said below, a deep level stays put while those edges move, so its depth changes by that edge's shift.", "The defect's levels aren't settled, since at a charge of −2 a run didn't finish or didn't settle.", "The study goes on without counting those runs of the defect, so none of the numbers below is settled. That leaves no calculated state at a charge of −2, though one there may be stable. It may lie far lower, so any formation energy below may be far too high, and any charge beyond those that were calculated is a guess. As the Fermi level rises through the gap, the defect's charge goes from +4 to +3, then +2, then +1, then 0, then −1, then −3, then −4. (+4/+3) lies 0.36 eV above the valence-band top and 3.78 eV below the conduction-band bottom. (+3/+2) lies 0.67 eV above the valence-band top and 3.47 eV below the conduction-band bottom. (+2/+1) lies 1.36 eV above the valence-band top and 2.78 eV below the conduction-band bottom. (+1/0) lies 2.31 eV above the valence-band top and 1.84 eV below the conduction-band bottom. (0/−1) lies 2.45 eV above the valence-band top and 1.69 eV below the conduction-band bottom. (−1/−3) isn't settled: at a charge of −2, a state that holds its hole may be missing. Whatever that state's energy, the charges −1 and −3 cross 3.20 eV above the valence-band top and 0.94 eV below the conduction-band bottom. The charge of −1 may not be stable at all, since the state at a charge of −2 may lie lower. (−3/−4) lies 4.08 eV above the valence-band top and 0.06 eV below the conduction-band bottom.", "At a charge of −4, its 4 nearest N (at first 1.86 Å away) move about 0.25 Å outwards. At a charge of −3, with one unpaired electron and 70% of the atoms' spin on one N, its 4 nearest N (at first 1.86 Å away) move about 0.2 Å outwards. At a charge of −1, with one unpaired electron and 63% of the atoms' spin on one N, one N atom nearby moves 1.9 Å, into the empty site, and then has 2 N at 1.42 Å. At a charge of 0, one N atom nearby moves 2.1 Å, into the empty site, and then has 3 N at 1.49 to 1.53 Å. At a charge of +1, with one unpaired electron and 54% of the atoms' spin on one N, one N atom nearby moves 2.4 Å, into the empty site, and then has 3 N at 1.42 Å.", "Formation energy, not settled: 7.58 eV with the Fermi level in mid-gap (3.11 eV at the valence-band top and 4.18 eV at the conduction-band bottom), under the conditions of growth that favour the defect most, with a chemical potential, counted from the element at 0 K, of −0.03 eV for Ge, in equilibrium with N₂ gas at 1000 K and 1 bar and solid Mg₃N₂ from the Materials Project. Under the conditions that favour it least, it costs 0.03 eV more.", "At a charge of 0 the defect can capture a hole from the valence-band top, which frees 2.31 eV. Its luminescence isn't settled, since its levels aren't, so these numbers are only for information. The atoms then move, by 1.5 amu^½ Å in mass-weighted distance, and give 0.77 eV to phonons, so the emission peaks at 1.54 eV. Of that relaxation, 0.17 eV is the correction for the cell's size, mostly for the ions' polarisation beyond it. The motion and its forces are only those within the cell. By the forces that set off that motion, the phonons' mean energy is 60 meV, and so the Huang–Rhys factor is 13. That makes the band 0.51 eV wide at half its height in the cold, and 0.56 eV at 300 K. The two states' parabolas cross 0.77 eV up, which is the classical barrier to capture without light. Any error in HSE06's gap passes into these energies.", "At a charge of −2 or above, the vacancy's holes can bond the anions around it in many ways. So further starting structures brought those anions together, or moved one towards the empty site. The most promising new structures, if any, were also relaxed in r²SCAN, and count where it finds them clearly lower. A still lower one isn't ruled out. That near the conduction-band bottom, and at so high a charge, (−3/−4) may not lie in the gap at all, given the error of the correction for the cell's size.", "At a charge of 0 and +1 it has in effect become N on Ge's site beside a vacancy of N. No barrier to that change was calculated, so a plain vacancy may persist, with other levels. Only the nearest neighbours are listed, so longer bonds may be left out.", "The remaining notes are on the crystal's structure and ground state.", "An estimate puts this formula's other structure higher. It rests on a stored DFT result in our DFT code's r²SCAN+rVV10, shifted by a fit to the scale of our DFT code's r²SCAN. Only the shift depends on a structure that a learned potential relaxed."]}, "run_times": {"this_property": ["Our DFT code, r²SCAN single point (16 atoms, 54 k-points): 16 s on 4 vCPUs (AMD EPYC).", "Our DFT code, HSE06 single point with band energies (16 atoms, 36 k-points, bands at 1 k-point): 32 s on 16 vCPUs (Intel Xeon).", "Our DFT code, r²SCAN single point with band energies (16 atoms, 108 k-points, bands at 4 k-points): 24 s on 4 vCPUs (AMD EPYC).", "Our DFT code, r²SCAN DFPT Γ-point phonons, permittivity and Born charges with their ground state (16 atoms, 54 k-points, further k-points of its own for the field's response): 37 s on 16 vCPUs (AMD EPYC).", "pydefect, finite-size charge corrections, 68 runs: 2 to 3 s each on 4 vCPUs (AMD EPYC), summing to 2.5 min.", "Its runs, timed or not, include those on the perfect crystal, and any on an element, but not those behind its hull of competing phases."]}}